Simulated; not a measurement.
{"formula": "ZnBeS2", "space_group": "Pmn2_1", "property": "band gap", "method": {"name": "HSE06, without phonons or spin–orbit coupling, but for the values that name the coupling", "program": "dft", "known_error": "In our tests on 150 semiconductors to which it gave 1 to 4 eV, HSE06 missed the measured gap by 0.3 eV on average, and was up to about 1 eV too narrow in ionic ones."}, "values": {"band_gap_eV": 3.9, "gap_type": "direct", "valence_top_at": "Γ", "conduction_bottom_at": "Γ", "least_direct_gap_eV": 3.9, "band_gap_with_spin_orbit_eV": 3.9}, "structure": {"cell": {"a": 3.614, "b": 7.277, "c": 5.126}, "sites": [["Zn", "2a", 0, 0.1368, 0], ["Be", "2a", 0, 0.6152, 0.0033], ["S", "2a", 0, 0.393, 0.2715], ["S", "2a", 0, 0.859, 0.2216]], "relaxed_in": "r²SCAN", "starting_structure": "a calculated one from the Alexandria database"}, "ground_state": {"method": "r²SCAN", "program": "dft", "energy_above_hull_meV_per_atom": 25, "band_gap_eV": 3.3, "magnetic_order": "none"}, "notes_on_the_results": {"notes": ["Spin–orbit coupling doesn't change the gap in r²SCAN on this structure, and so is taken not to change HSE06's."]}, "run_times": {"this_property": ["HSE06 single point with band energies (8 atoms, 54 k-points, bands at 2 k-points): 9 s on 16 vCPUs (AMD EPYC).", "r²SCAN+SOC single point with band energies (8 atoms, 80 k-points, with a search for the band edges over many further k-points): 13 s on 16 vCPUs (AMD EPYC).", "Together these used 5.9 vCPU-minutes.", "Of these, the runs added for a study of the band edges with spin–orbit coupling (methods run: r²SCAN+SOC) used 3.5 vCPU-minutes.", "A calculation may also rest on runs that weren't added for it."]}}